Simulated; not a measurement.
{"formula": "SrAgTaS4", "space_group": "P2_1/m", "property": "orbital make-up of the electronic states", "method": {"name": "r²SCAN+rVV10, with Löwdin's projections of the states", "program": "our DFT code", "known_error": "In our tests on 61 crystals, our DFT code and VASP agreed within 0.05 eV on a centre and 1 point on a share nine times in ten, but another choice of orbitals often changes a share by 10 to 60% of itself, and typically moves a centre by 0.1 eV, or by 0.3 for an early metal's d and 0.7 for a metal's p."}, "notes": ["Our DFT code projects the states on free atoms' orbitals, made orthogonal by Löwdin's method, and our own script averages over energy, so counts and shares are approximate.", "A shell's centre is the mean energy of the middle 80% of its filled states, over all its element's atoms, and its marks are the means around their 10% and 90% points. Its count includes its share of the bonds, so a formally empty shell has one too.", "Energies are from the valence-band top, and states are counted down to −12 eV, or −17 for Ta 5d and S 3p. A shell may have gaps between its marks, so its centre is a mean and needn't be a level. Weight in a distant band can pull a mark far out, and the centre too.", "The shares of the highest filled and the lowest empty state are means over any states that are degenerate with them. Those within 0.3 eV can differ, since a flatter band nearby can outweigh that state.", "The rest of the states lies in shells that aren't named, such as most elements' outer s, or in no orbital, as between the atoms. Most metals' empty p shells aren't projected on, so their neighbours' counts and shares take in part of that weight.", "The empty d shell of Sr is projected on for the shares, and not for the counts.", "The d shell of Sr is wide enough to take in part of the neighbours' states, so its weight in the filled states can be too high.", "These states are calculated without spin–orbit coupling, which would split Ta 5d.", "The remaining notes are on the crystal's structure and ground state.", "r²SCAN+rVV10 puts Cu's and Ag's filled d levels too high, so such a compound's gap is typically 0.6 to 1.1 eV too narrow, and can close."], "caution": "The crystal's structure or ground state is in some doubt; see the notes after the results.", "values": {"filled_shells": {"Ag 4d": {"electrons_per_atom": 9.9, "centre_eV": -2.9, "lower_mark_eV": -4.0, "upper_mark_eV": -1.2}, "Ta 5d": {"electrons_per_atom": 3.7, "centre_eV": null, "lower_mark_eV": null, "upper_mark_eV": -1.7}, "S 3p": {"electrons_per_atom": 4.8, "centre_eV": -2.32, "lower_mark_eV": -4.0, "upper_mark_eV": -0.5}}, "shares_within_0.3_eV_of_the_valence_band_top_percent": {"S 3p": 73, "Ag 4d": 19, "Ta 5d": 2, "Sr 4d": 2, "the rest": 3}, "shares_within_0.3_eV_of_the_conduction_band_bottom_percent": {"Ta 5d": 57, "S 3p": 17, "Sr 4d": 9, "Ag 4d": 1, "the rest": 16}, "shares_of_the_highest_filled_state_percent": {"S 3p": 75, "Ag 4d": 20, "Sr 4d": 2, "Ta 5d": 1, "the rest": 2}, "shares_of_the_lowest_empty_state_percent": {"Ta 5d": 56, "S 3p": 11, "Sr 4d": 10, "Ag 4d": 1, "the rest": 22}}, "structure": {"cell": {"a": 6.23, "b": 7.042, "c": 7.95, "beta": 104.18}, "sites": [["Ag", "2e", 0.2306, 0.25, 0.3979], ["Sr", "2e", 0.2721, 0.25, 0.9317], ["Ta", "2e", 0.7242, 0.25, 0.3173], ["S", "2e", 0.8953, 0.25, 0.0951], ["S", "2e", 0.9538, 0.25, 0.5877], ["S", "4f", 0.4836, 0.0012, 0.2637]], "relaxed_in": "r²SCAN+rVV10", "starting_structure": "a calculated one from the Alexandria database"}, "ground_state": {"method": "r²SCAN+rVV10", "program": "our DFT code", "energy_above_hull_meV_per_atom": 74, "magnetic_order": "none"}, "notes_on_the_results": {"notes": ["Part of Ta 5d lies far down, among the s bands, which pull its lower mark down to −9.2 eV, and can pull its centre too, which comes out at −3.31 eV, so neither is given as a value.", "The remaining notes are on the crystal's structure and ground state.", "The crystal's relaxation moved far from the starting structure."]}, "run_times": {"this_property": ["Our DFT code, r²SCAN+rVV10 single point with density of states, 2 runs (14 atoms, 4×4×4 k-mesh, 576-point k-mesh for the density of states): 37 to 41 s each on 16 vCPUs (AMD EPYC).", "Of these, the runs added for the analysis of the shells (methods run: r²SCAN+rVV10) used 9.9 vCPU-minutes.", "Of these, the runs added for the analysis of the band edges (methods run: r²SCAN+rVV10) used 11 vCPU-minutes.", "A calculation may also rest on runs that weren't added for it."]}}